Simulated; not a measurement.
{"formula": "Y2Mg3Ni2", "space_group": "C2/m", "property": "Bader charges", "method": {"name": "r²SCAN, with Bader's analysis of the density", "program": "our DFT code", "known_error": "In our tests on over 100 crystals, our DFT code's and VASP's mean charges of an element differed by 0.01 e in the median, and by about 0.3 e at most, in perchlorates, where our DFT code's match a calculation with all the electrons."}, "notes": ["Sites are numbered by element in the order of the structure's list, and are given only where an element's atoms differ by 0.05 e or more.", "A Bader charge is not an oxidation state: in a salt it's usually smaller, and in an alloy it also counts how the atoms share the space.", "Our own script averages the atoms' charges, and gives any maximum of the density on a bond between two like atoms of a non-metal or metalloid to those atoms.", "Electrons between the atoms, as in an electride, count as an atom's unless the density has a maximum there."], "caution": "The crystal's structure or ground state is in some doubt; see the notes after the results.", "structure": {"cell": {"a": 10.213, "b": 3.882, "c": 7.429, "beta": 97.22}, "sites": [["Y", "4i", 0.376, 0, 0.6347], ["Mg", "2a", 0, 0, 0], ["Mg", "4i", 0.3155, 0, 0.1466], ["Ni", "4i", 0.0809, 0, 0.6372]], "relaxed_in": "r²SCAN", "starting_structure": "a calculated one from the Alexandria database"}, "values": {"mean_charges_e": {"Y": 1.45, "Mg": 0.72, "Ni": -2.53}, "charges_of_unlike_sites_e": {"Mg1": 0.52, "Mg2": 0.82}, "mean_basin_volumes_Å3": {"Y": 17.9, "Mg": 14.9, "Ni": 32.8}}, "ground_state": {"method": "r²SCAN", "program": "our DFT code", "energy_above_hull_meV_per_atom": 19, "magnetic_order": "none"}, "notes_on_the_results": {"notes": ["The remaining notes are on the crystal's structure and ground state.", "Another structure of this formula, one built by analogy with a form of Tb₂Mg₃Ni₂, in space group Cmmm, lies 19 meV per atom below the crystal."]}, "run_times": {"this_property": ["Our DFT code, r²SCAN single point with Bader charges (7 atoms, 588 k-points): 41 s on 4 vCPUs (AMD EPYC)."]}}